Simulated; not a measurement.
{"material": "amorphous Sb₂₈As₁₃Te₅₉", "family": "selector and phase-change alloys", "design": {"base": "Te", "second": "As", "second_percent": 13, "third": "Sb", "third_percent": 28, "fourth": null, "fourth_percent": 0}, "nominal_atomic_percent": {"As": 13.0, "Sb": 28.0, "Te": 59.0}, "method": "A learned potential (a NEP) cooled 6 melts of about 100 atoms (starting temperature 1200 K) at 0.7 to 2.1 K/ps, under 0.3 GPa, and another, PET-MAD, annealed them. r²SCAN+rVV10 then relaxed each glass's atoms and volume at 0 K. The melts were cooled under a load, which was chosen to bring six trial glasses near their measured densities. So fast a quench leaves more disorder than a real glass has, and the composition may really crystallise or unmix. The cells were relaxed in r²SCAN+rVV10 at one k-point, without spin, first by VASP and then more tightly by our DFT code, which moved a cell's atoms by up to 0.23 Å. The density, the neighbours, the spectrum and HSE06's levels are our DFT code's, of the cells as it left them. The moduli, the formation energy and any dielectric constant are VASP's, of the cells as VASP had left them. A cell counts as relaxed if no force is over 0.15 eV/Å. A learned potential proposes how the ions follow a strain or a field, and directions in which it slides are pinned. That can leave one cell's modulus a fifth too high. The moduli are Voigt's averages, an upper bound. Neighbours are counted within 0.4 Å of the sum of their covalent radii but not across four-membered rings, and their means are over the atoms. The mean bond length averages each kind of bond's median. The formation energy is from the elements' crystals and molecules, whose runs had their own cutoff and k-meshes, with no correction. The electrons' responses are plain r²SCAN's. The spectrum is our DFT code's, of independent electrons on a 2×2×2 mesh, with the empty bands raised by HSE06's shift. Tauc's line is fitted where α is 100,000 to 400,000 per cm. The index is at 1550 nm, from that spectrum alone. The index leaves out the defects' absorption, below the Tauc gap or under 0.25 eV in r²SCAN. From that cut up to the foot of the range of Tauc's fit, or to 0.2 eV above the cut if that is higher, ε₂ is capped by a curve of Tauc's form, (1 − cut/E)², which is scaled to meet the spectrum there, so that ε₂ falls to zero with no step. That shape is a choice. The index's standard error holds the cut and the cap still. A nearly gapless cell's index can be a fifth from the others'. The gap between a cell's HSE06 levels is left out where its gap at Γ in r²SCAN+rVV10 is under 0.25 eV, as such a cell may have a lower state with spin. In plain r²SCAN the mean gap of the cells whose HSE06 gaps are given is 0.38 eV at Γ, but 0.18 eV on the spectrum's mesh, so a gap at Γ can overstate a cell's band gap.", "check_against_measurements": {"summary": "Against measurements on chalcogenide films and glasses, this method's mean error, and its root-mean-square error in a change, were: density 3% low and 4% (32 cases, and 1 with no value); Young's modulus 14% low and 20% (32 cases); index 7% high and 11% (18 cases); dielectric constant κ 4% high and 24% (8 cases, and 2 with no value); Tauc gap 22% low and 29% (27 cases). Over amorphous materials of all sorts, they were 1% high and 2% for 50 bond lengths, and 1% high and 13% for 53 coordination numbers. Between like materials the Tauc gap did no better than predicting no change. There were too few cases to judge dielectric constant κ. No formation energy or thermal conductivity was compared. The check didn't have the cap on the spectrum, or our DFT code's relaxation, spectra and levels, so the errors with those are untested.", "properties": {"density": {"bar": "met", "least_change_taken_as_resolved": "10%"}, "Young's modulus": {"bar": "missed, with an error in a change of 20%, against a bar of 13% and 44% for predicting no change", "least_change_taken_as_resolved": "22%"}, "refractive index": {"bar": "missed, with an error in a change of 11%, against a bar of 3.5% and 22% for predicting no change", "least_change_taken_as_resolved": "13%"}, "mean bond length": {"bar": "missed, with an error in a change of 2.7% among films, against a bar of 2% and 22% for predicting no change", "least_change_taken_as_resolved": "4%"}, "mean coordination number": {"bar": "missed, with an error in a change of 13% (15% among films), against a bar of 10% and 69% for predicting no change", "least_change_taken_as_resolved": "17%"}}, "failed": {"Tauc gap, between like materials": "an error in a change of 29%, against a bar of 9% and 24% for predicting no change"}}, "density_g_per_cm3": {"mean": 5.738, "standard_error": 0.045, "cells": 6}, "youngs_modulus_gpa": null, "refractive_index": {"mean": 4.819, "standard_error": 0.112, "cells": 6}, "tauc_gap_ev": {"mean": 0.69, "standard_error": 0.056, "cells": 6}, "mean_coordination": {"mean": 2.643, "standard_error": 0.038, "cells": 6}, "mean_bond_length_angstrom": {"mean": 2.823, "standard_error": 0.011, "cells": 6}, "formation_energy_ev_per_atom": {"mean": 0.035, "standard_error": 0.002, "cells": 6}, "reuss_lower_bound_on_youngs_modulus_gpa": null, "neighbours": {"As": {"As": {"number": 0.949, "median_distance_angstrom": 2.487}, "Sb": {"number": 0.526, "median_distance_angstrom": 2.731}, "Te": {"number": 1.577, "median_distance_angstrom": 2.65}}, "Sb": {"As": {"number": 0.244, "median_distance_angstrom": 2.731}, "Sb": {"number": 0.024, "median_distance_angstrom": 2.922}, "Te": {"number": 3.125, "median_distance_angstrom": 2.894}}, "Te": {"As": {"number": 0.347, "median_distance_angstrom": 2.65}, "Sb": {"number": 1.483, "median_distance_angstrom": 2.894}, "Te": {"number": 0.367, "median_distance_angstrom": 2.822}}}, "spectrum": {"note": "Near and below the gap it includes the defect states that so fast a quench leaves. There one cell's transition can dominate, and so coarse a mesh can exaggerate it.", "photon_energy_ev": [0.2, 0.7, 1.2, 1.7, 2.2, 2.7, 3.2, 3.7], "epsilon_2": [0.0, 4.937, 9.266, 17.901, 22.24, 21.893, 18.301, 14.364]}, "each_cells_hse06_gap_between_levels_at_gamma_ev": [null, 0.865, null, 0.448, 0.481, 0.4], "hse06_shift_of_the_spectrum_ev": 0.255, "each_cells_refractive_index": [4.89, 4.46, 4.89, 4.516, 4.932, 5.19], "notes_on_the_results": {"why_null": "Values of youngs_modulus_gpa and reuss_lower_bound_on_youngs_modulus_gpa that aren't known to be sound are left out.", "remarks": ["4 of the 6 melts showed Bragg peaks at first, and ended amorphous only when cooled again, faster.", "Cell 1 gave no response to a field. As VASP had left it, its gap in r²SCAN is under 0.25 eV, which is too narrow for a finite field.", "Cell 3 gave no response to a field. As VASP had left it, its gap in r²SCAN is under 0.25 eV, which is too narrow for a finite field.", "Cell 4 gave no response to a field. As VASP had left it, its gap in r²SCAN is under 0.25 eV, which is too narrow for a finite field.", "HSE06's highest filled and lowest empty levels at Γ may be a defect's.", "HSE06's shift is how much further apart it puts the six levels on each side of the gap, on average, than r²SCAN does.", "Tauc's line is fitted to the cells' mean r²SCAN spectrum of independent electrons, raised by HSE06's shift, where α is 100,000 to 400,000 cm⁻¹.", "The cells that have a spectrum have a mean density of 5.738 g/cm³.", "These cells' mean spectrum absorbs at the index's wavelength (α is about 40,000 cm⁻¹, before any cap), so that figure is the real part.", "The index depends on the place and the shape of its cut. With a linear ramp from 0.2 eV below the cut to 0.2 eV above it, in place of the cap, it would be 4.791."]}, "run_times": ["melt and quench on a learned NEP in LAMMPS, and an anneal on PET-MAD-S 1.6, 6 runs (98 to 102 atoms): 899 to 1,196 s each on 4 vCPUs (AMD EPYC).", "r²SCAN+rVV10 relaxation in our DFT code, 6 runs (98 to 102 atoms): 87 to 148 s each on 8 vCPUs (AMD EPYC).", "r²SCAN optical spectrum and HSE06 levels in our DFT code, 6 runs (98 to 102 atoms): 144 to 249 s each on 16 vCPUs (AMD EPYC, Intel Xeon)."]}